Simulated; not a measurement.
{"formula": "HfNi3", "space_group": "P6_3/mmc", "property": "optical response and colour of a metal", "method": {"name": "r²SCAN", "program": "dft", "known_error": "In our tests on 21 metals, its reflectance near 633 nm missed the measured one by 4 percentage points in the median, but by 19 to 28 in copper, TiN and AuAl₂, and in an earlier test by 38 in VN."}, "notes": ["The spectrum is that of independent particles, without local fields or spin–orbit coupling. The free electrons' damping isn't calculated, but taken as 0.1 eV. The transitions between bands are smeared by 0.1 eV, and their lifetimes, which would smooth peaks and dips, are left out.", "A reflectance is a flat surface's at normal incidence, and the colour is that of its mirror reflection in daylight. They and ε are means over polarisations. The film is free-standing and has that mean ε, and the sunlight is AM1.5G. The sphere is far smaller than the wavelength, and a value for a range is a mean over photon energy. The dip is the lowest clear local minimum from 390 to 750 nm, and its place is only rough.", "The lowest plasmon is taken as the first energy at which ε₁ rises through zero with an ε₂ under 2, or under 5 if that zero is sharp. The strongest peak of energy loss can lie far higher. Over 8 eV ε₁ often grazes zero, so the plasmon can be many eV wide, and another zero could have counted. Its energy hasn't been tested against measurement.", "The remaining notes are on the crystal's structure and ground state.", "A crystal with this formula and space group has been made, but this one began from another, predicted structure, and needn't have the same arrangement of atoms."], "values": {"unscreened_plasma_energy_of_free_electrons_eV": 2.45, "least_unscreened_plasma_energy_over_polarisations_eV": 2.18, "polarisation_of_plasmon_and_onset": "along c", "lowest_plasmon_eV": 10.63, "interband_onset_eV": null, "reflectance_percent": {"450 nm": 60, "550 nm": 58, "633 nm": 60, "650 nm": 60}, "permittivity_at_633_nm": {"ε1": 3.5, "ε2": 31}, "dip_in_reflectance": {"wavelength_nm": 480, "reflectance_percent": 57}, "interband_ε2": {"0.5 eV": 20, "0.75 eV": 27, "1 eV": 29, "1.25 eV": 37, "1.5 eV": 45, "2 eV": 30, "3 eV": 18, "5 eV": 10}, "colour_CIELAB": {"L*": 81, "a*": 2, "b*": -1, "C*": 2}, "sunlight_absorbed_by_an_opaque_piece_percent": 41, "daylight_through_a_10_nm_film_percent": 15, "width_of_hyperbolic_range_eV": 0.0, "absorption_of_a_small_sphere_in_water_um2_per_um3": {"400 to 700 nm": 11, "700 to 1350 nm": 2.6}, "mean_interband_ε2_from_800_to_2500_nm": 32}, "structure": {"cell": {"a": 5.234, "c": 4.244}, "sites": [["Hf", "2c", "1/3", "2/3", 0.25], ["Ni", "6h", 0.8438, 0.6876, 0.25]], "relaxed_in": "r²SCAN", "starting_structure": "a calculated one from the Materials Project"}, "ground_state": {"method": "r²SCAN", "program": "dft", "energy_above_hull_meV_per_atom": 11, "magnetic_order": "none"}, "notes_on_the_results": {"notes": ["The free electrons' plasma energy is 2.45 eV (2.2 across c and 2.9 along c). The plasmon is given for light polarised along c, where the crystal conducts best. That polarisation's ε₁ first rises through zero at 0.46 eV, but with an ε₂ of 34 that is too damped to count as a plasmon. The lowest zero that is sharp, or has little loss, is the plasmon at 10.63 eV.", "Up to 8 eV, the mean ε₂ of the transitions between bands has a local peak of 45 at 1.5 eV. For light polarised along c, the ε₂ of the transitions between bands is already over 1 at 0.3 eV, the lowest energy that is looked at, so no onset is given. A clear window, in which it stays under 1 just above the plasmon, is looked for only where the plasmon lies under 5 eV.", "At 633 nm, by axis, ε is 9.9 + 32i across c and −9.4 + 30i along c. Depending on the polarisation, it reflects 57% across c and 66% along c, a contrast of 9 points.", "The absorption of a small sphere of it in water has no strong, clear peak between 0.5 and 5 eV, but rises to 51 μm² per μm³ by 5 eV. The sphere's plasmon needs ε₁ near −3.5 and a small ε₂.", "From 1.64 eV to 2.69 eV, ε₁ is negative for one polarisation and positive for another, and that is the widest of several such stretches. But to count as hyperbolic it has to be larger in size than ε₂ in both, and no such range is 0.05 eV wide. Within that stretch it comes nearest at 2.04 eV, where ε is 10 + 31i across c and −9.7 + 25i along c.", "The remaining notes are on the crystal's structure and ground state.", "The crystal lies 11 meV per atom above another structure of this formula, in space group P6_3/mmc too but with its atoms arranged differently."]}, "run_times": {"this_property": ["r²SCAN single point with independent-particle optics (8 atoms, 810 k-points, 155 bands, k·p interpolation between the k-points): 3.3 min on 4 vCPUs (Intel Xeon)."]}}